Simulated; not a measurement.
{"formula": "TiMnCoGa", "space_group": "F-43m", "property": "relaxed structure and formation energy", "method": {"name": "r²SCAN", "program": "dft", "known_error": "On magnetic metals in our tests, it missed measured formation enthalpies by 0.08 eV per atom and volumes by 2% on average. Its competing phases and elements may have used any of our builds. Put on one zero, their energies agreed within 0.13 meV per atom in nine of ten, but about one magnetic run in fifty ended in another state."}, "notes": ["A learned potential took the relaxation's first steps, and DFT finished it. No distortion of lower symmetry was looked for, except any that an order of spins or orbitals brings, so the crystal may be unstable against one.", "The hull is built from a list of measured and predicted phases of these elements, in the same method. Most of those were relaxed by a learned potential and then loosely by DFT, which in a few left the potential's cell as it was.", "In our tests the cohesive energies of 22 transition metals missed by 0.4 eV per atom on average, and a compound carries its elements' errors in proportion.", "The states at the Fermi level are averaged over about 0.1 eV.", "Our list of phases has no other structure of this formula, so none was compared.", "r²SCAN puts the magnetic metals Cr, Fe and Co too low in energy beside many of their compounds, so one that has been made can seem unstable, most of all where that element is among its competing phases. In our tests, the formation energies of CoSb, Co₂P, Zr₂Co, HfCo₂, FeGe, FeSi and Cr₃Si lay about 0.1 to 0.2 eV per atom above measured ones, but those of Pt's alloys with Cr or Fe (CrPt₃, FePt, FePt₃ and Fe₃Pt) lay about as far below.", "r²SCAN can give a metal moments that are too large, or that the real one lacks, and can choose the wrong order."], "structure": {"cell": {"a": 5.999}, "sites": [["Ti", "4a", 0, 0, 0], ["Mn", "4c", 0.25, 0.25, 0.25], ["Co", "4d", 0.75, 0.75, 0.75], ["Ga", "4b", 0.5, 0.5, 0.5]], "relaxed_in": "r²SCAN", "before_relaxation": {"source": "a calculated one from the Open Quantum Materials Database", "space_group": "F-43m", "cell": {"a": 5.846}, "sites": [["Ti", "4a", 0, 0, 0], ["Mn", "4c", 0.25, 0.25, 0.25], ["Co", "4d", 0.75, 0.75, 0.75], ["Ga", "4b", 0.5, 0.5, 0.5]]}}, "values": {"formation_energy_eV_per_atom": -0.311, "energy_above_hull_meV_per_atom": 100, "cohesive_energy_eV_per_atom": 4.18, "band_gap_eV": 0.0, "states_at_fermi_level_per_eV_per_atom": 0.81, "unenhanced_sommerfeld_coefficient_mJ_per_K2_per_mol_of_atoms": 1.91, "density_g_per_cm3": 7.12, "volume_Å3_per_atom": 13.49, "magnetic_order": "ferrimagnetic", "kind_of_order_is_decided_in_this_method": true, "net_moment_μB_per_formula_unit": 4.46, "dimensions_of_bonding": 3, "is_polar": false, "nearest_neighbours_Å": {"Mn–Ga": 2.6, "Ti–Co": 2.6, "Ti–Mn": 2.6}, "neighbours": {"Ti": "4 Mn at 2.60 Å, 4 Co at 2.60 Å and 6 Ga at 3.00 Å", "Mn": "4 Ti at 2.60 Å, 4 Ga at 2.60 Å and 6 Co at 3.00 Å", "Co": "4 Ti at 2.60 Å, 4 Ga at 2.60 Å and 6 Mn at 3.00 Å", "Ga": "4 Mn at 2.60 Å, 4 Co at 2.60 Å and 6 Ti at 3.00 Å"}, "lowest_mixture_of_other_formulas": [{"formula": "Co2TiGa", "space_group": "Fm-3m", "share_of_atoms": 0.318, "formation_energy_eV_per_atom": -0.509, "structure_is_from": "the Materials Project"}, {"formula": "Mn2Co", "space_group": "I4/mmm", "share_of_atoms": 0.273, "formation_energy_eV_per_atom": -0.227, "structure_is_from": "our own calculations"}, {"formula": "Ti4MnGa3", "space_group": "I4/mcm", "share_of_atoms": 0.273, "formation_energy_eV_per_atom": -0.485, "structure_is_from": "our own calculations"}, {"formula": "TiMnGa2", "space_group": "P4/mmm", "share_of_atoms": 0.136, "formation_energy_eV_per_atom": -0.404, "structure_is_from": "Alexandria"}], "energy_above_that_mixture_meV_per_atom": 100}, "notes_on_the_results": {"notes": ["The formation energy is relative to ω-Ti (lower in r²SCAN than its usual form), antiferromagnetic δ-Mn (lower in r²SCAN than its usual form), ferromagnetic fcc Co (lower in r²SCAN than its usual form) and α-Ga."]}, "run_times": {"relaxation_and_ground_state": ["The learned potential PET-OMat, first guess at the structure, which DFT may not use (4 atoms): 8 s on 4 vCPUs (AMD EPYC).", "r²SCAN single point, 3 runs (4 atoms, spin-polarised): from 12 s (6×6×6 k-mesh) to 15 s (9×9×9 k-mesh, light settings) on 4 vCPUs, summing to 40 s.", "r²SCAN relaxation (4 atoms, 9×9×9 k-mesh, spin-polarised, 5 steps): 14 s on 4 vCPUs (AMD EPYC).", "r²SCAN relaxation, 5 runs (spin-polarised): from 12 s (4 atoms, 16×16×16 k-mesh, 4 steps) to 65 s (16 atoms, 196 k-points, 8 steps) on 16 vCPUs, summing to 2.0 min.", "r²SCAN single point, 10 runs (spin-polarised): from 7 s (4 atoms, 864 k-points, light settings) to 58 s (8 atoms, 432 k-points, light settings) on 4 vCPUs, summing to 5.0 min.", "r²SCAN single point (16 atoms, 384 k-points, spin-polarised): 27 s on 16 vCPUs (AMD EPYC).", "r²SCAN single point with band energies, 3 runs (4 atoms, 16×16×16 k-mesh, spin-polarised): from 20 s (bands at 13 k-points) to 31 s (bands at 145 k-points) on 4 vCPUs, summing to 79 s.", "Together these used 69 vCPU-minutes."]}}